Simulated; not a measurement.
{"formula": "Y5P4Te", "space_group": "Immm", "property": "electric field gradients and quadrupole couplings", "method": {"name": "r²SCAN", "program": "dft", "known_error": "In our tests on 74 crystals, 83 quadrupole couplings of various elements lay typically 10% from the measured ones, and within 25% four times in five, though small ones can be far off."}, "notes": ["The gradients are for atoms at rest. Vzz is the tensor's principal value of largest size. A site's number counts its element's sites in the structure's order.", "Spin–orbit coupling is left out, which can move the gradients at and beside Te. In our tests it moved some heavy elements' by next to nothing, and Bi's in Bi₂Se₃ by over half."], "caution": "Some of these results are doubtful; see the notes after them.", "structure": {"cell": {"a": 4.06, "b": 5.8, "c": 20.495}, "sites": [["Y", "2a", 0, 0, 0], ["Y", "4i", 0, 0, 0.1984], ["Y", "4i", 0, 0, 0.3864], ["P", "4j", 0.5, 0, 0.0998], ["P", "4j", 0.5, 0, 0.2962], ["Te", "2d", 0.5, 0, 0.5]], "relaxed_in": "r²SCAN", "starting_structure": "a calculated one from the Alexandria database"}, "values": {"sites": {"Y1": {"Vzz_1e21_V_per_m2": 2.02, "asymmetry": 0.08}, "Y2": {"Vzz_1e21_V_per_m2": 1.63, "asymmetry": 0.01}, "Y3": {"Vzz_1e21_V_per_m2": 1.11, "asymmetry": 0.51}, "P1": {"Vzz_1e21_V_per_m2": 0.68, "asymmetry": 0.3, "Vzz_axis": "along b (towards a neighbouring Y)"}, "P2": {"Vzz_1e21_V_per_m2": 1.2, "asymmetry": 0.29, "Vzz_axis": "along b (towards a neighbouring Y)"}, "Te": {"Vzz_1e21_V_per_m2": -7.48, "asymmetry": 0.4}}}, "ground_state": {"method": "r²SCAN", "program": "dft", "energy_above_hull_meV_per_atom": 35, "magnetic_order": "none"}, "notes_on_the_results": {"notes": ["By Löwdin's projections, P1's p orbital along the axis of Vzz holds 1.37 electrons, and the two across it 1.38 each on average; P2's p orbital along the axis of Vzz holds 1.36 electrons, and the two across it 1.37 each on average. These counts move charge from anions to cations, so they compare only between sites with like neighbours, and to about 0.03 electron. In our tests an imbalance of under 0.2 electron followed the gradient poorly.", "At Y1, Y2, Y3 and Te, a coarser mesh of k-points may change the gradient by up to a quarter, or by 0.04 × 10²¹ V/m² where it is small."]}, "run_times": {"this_property": ["r²SCAN single point with electric field gradients, 2 runs (10 atoms): 11 s (972 k-points) and 19 s (1,620 k-points) on 16 vCPUs (AMD EPYC).", "r²SCAN single point (10 atoms, 392 k-points): 23 s on 4 vCPUs (AMD EPYC).", "Together these used 9.5 vCPU-minutes."]}}